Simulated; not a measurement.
{"formula": "CuGeSiP3", "space_group": "Cm", "property": "electric field gradients and quadrupole couplings", "method": {"name": "r²SCAN", "program": "dft", "known_error": "In our tests on 74 crystals, 83 quadrupole couplings of various elements lay typically 10% from the measured ones, and within 25% four times in five, though small ones can be far off."}, "notes": ["The gradients are for atoms at rest. Vzz is the tensor's principal value of largest size. A coupling is the size of eQVzz/h, for the isotope's tabulated quadrupole moment Q (Stone, IAEA, INDC(NDS)-0833, 2021). A site's number counts its element's sites in the structure's order."], "caution": "Some of these results are doubtful; see the notes after them.", "values": {"sites": {"Cu": {"Vzz_1e21_V_per_m2": 3.22, "asymmetry": 0.47, "Vzz_axis": "at 36° to its shortest bond (to P)", "isotope": "63Cu", "quadrupole_coupling_size_MHz": 17.1, "highest_NQR_line_MHz": 8.88}, "Ge": {"Vzz_1e21_V_per_m2": -4.59, "asymmetry": 0.06, "isotope": "73Ge", "quadrupole_coupling_size_MHz": 21.7, "highest_NQR_line_MHz": 3.62}, "Si": {"Vzz_1e21_V_per_m2": -2.23, "asymmetry": 0.06}, "P1": {"Vzz_1e21_V_per_m2": -6.68, "asymmetry": 0.15}, "P2": {"Vzz_1e21_V_per_m2": -9.36, "asymmetry": 0.73}, "P3": {"Vzz_1e21_V_per_m2": -6.66, "asymmetry": 0.24}}}, "structure": {"cell": {"a": 12.36, "b": 3.731, "c": 5.319, "beta": 115.37}, "sites": [["Cu", "2a", 0, 0, 0], ["Ge", "2a", 0.3353, 0, 0.3242], ["Si", "2a", 0.6615, 0, 0.6481], ["P", "2a", 0.161, 0, 0.9026], ["P", "2a", 0.503, 0, 0.2409], ["P", "2a", 0.8333, 0, 0.5939]], "relaxed_in": "r²SCAN", "starting_structure": "a calculated one from the Open Quantum Materials Database"}, "ground_state": {"method": "r²SCAN", "program": "dft", "energy_above_hull_meV_per_atom": 7, "magnetic_order": "none"}, "notes_on_the_results": {"notes": ["By Löwdin's projections, Cu's d orbitals hold 9.72 electrons, and dxy + dx²−y² − (dxz + dyz)/2 − dz² is +0.03, with z along the axis of Vzz. These counts move charge from anions to cations, so they compare only between sites with like neighbours, and to about 0.03 electron. A positive imbalance makes Vzz more positive, but uneven p orbitals, which aren't counted, often outweigh it.", "At Ge, Si, P1, P2 and P3, a coarser mesh of k-points may change the gradient by up to a quarter, or by 0.04 × 10²¹ V/m² where it is small.", "The remaining notes are on the crystal's structure and ground state.", "The ground state's bands, in r²SCAN, touch or overlap only slightly, and that functional can close a real gap."]}, "run_times": {"this_property": ["r²SCAN single point with electric field gradients, 2 runs (6 atoms): 14 s (1,728 k-points) and 53 s (3,888 k-points) on 16 vCPUs (AMD EPYC).", "r²SCAN single point (6 atoms, 960 k-points): 11 s on 16 vCPUs (AMD EPYC).", "Together these used 21 vCPU-minutes."]}}